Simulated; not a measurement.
{"material": "amorphous SiO₂/largely crystalline HfO₂ with an oxide layer of 75% Sn and 25% Mo", "family": "dipole layers between amorphous silica and largely crystalline hafnia", "design": {"dopant": "Sn", "codopant": "Mo", "share": 25}, "added_cations_1e14_per_cm2": {"Mo": 1.81, "Sn": 5.44}, "method": "Learned potentials made this structure. NEP89 quenched the two films, and PET-MAD relaxed them, and then, with every mass set to 25 u, melted the middle of the stack at 5000 K, held it at 3200 K for 4.5 ps, cooled it to 1400 K in 9 ps and then to 100 K, and relaxed it. r²SCAN at 500 eV (PAW, Γ point, dipole correction) then relaxed it for up to 12 steps, towards 0.12 eV/Å. Atoms tagged 0 stayed where the potentials put them, and those tagged 2 moved as one body. The undoped stacks' and crystalline oxides' values were calculated beforehand in the DFT code, with the same PAW files. A threshold shift is the vacuum step of a blank, which is the same stack with a layer of HfO₂, less this stack's.", "check_against_measurements": "This method missed its check: for six elements, differences between mean shifts were 0.32 V off, where 0.25 was allowed and predicting no change gives 0.44. That supports a large change's direction, and not its size. The other quantities are unchecked. No measured shift was compared for Mo. No measured shift was compared for Sn.", "limits": "There is no silicon channel, gate metal or fixed charge, and the layer was put at the interface by hand. The potentials have no explicit long-range electrostatics. PET-MAD's energies favour large dipoles more than r²SCAN's do, so it probably exaggerates differences between layers. The slab's free faces can set its gap. The melt's height is fixed by an assumed volume for each oxide, which the added thickness mostly repeats.", "note": "This is one small glass. Its step scatters from glass to glass by 0.6 to 1.2 V, depending on the layer, so only the mean of many is a prediction. A state's shares are as the DFT code divides it among the atoms, and another division would give other shares.", "zero_of_the_shifts": "The blank only adds HfO₂ to HfO₂, which should shift nothing, yet its vacuum step lies 0.26 ± 0.05 V from that of the stack with no layer, for an unknown cause. So the zero of these shifts is unsure by about that much, and those from the blank were mostly more negative than the measured ones. This layer's mean shift is negative from the blank and positive from the stack with no layer, so the calculation doesn't show which way it moves a threshold.", "threshold_shift_of_all_cells_V": {"mean": -0.128, "standard_error": 0.074, "cells": 120, "mean_from_the_stack_with_no_layer": 0.146}, "r2SCAN": {"vacuum_step_hafnia_less_silica_eV": -1.675, "slab_gap_eV": 2.6, "highest_filled_state_shares": {"O": 0.96, "Si": 0.01, "Hf": 0.02, "Sn": 0.01, "Mo": 0.0}, "lowest_empty_state_shares": {"O": 0.41, "Si": 0.0, "Hf": 0.02, "Sn": 0.07, "Mo": 0.5}, "threshold_shift_V": 0.083, "largest_force_left_eV_per_angstrom": 0.228, "dopants": {"Mo": {"effective_coordination_number": 3.89, "oxygen_bond_angstrom": 1.78, "share_of_its_oxygens_on_Si": 0.0, "share_of_its_oxygens_on_Hf": 0.62}, "Sn": {"effective_coordination_number": 5.13, "oxygen_bond_angstrom": 2.026, "share_of_its_oxygens_on_Si": 0.29, "share_of_its_oxygens_on_Hf": 0.46}}, "Si_O_Si_bridges": 45, "oxygens_on_one_Si": 6, "O_O_bonds": 0}, "structure_from_the_learned_potentials": {"cell_angstrom": [10.5, 10.5, 30.0], "elements": "O O O Si O O Si O O Si Si Si O O Si Si O Si O Si O Si Si Si O O Si O Si O O O Si Si O O Si O O Si O O Si O O O O O O O O O O Si O Si Si O O Si O O O O O O O O Si O O O O O O O Hf Hf Hf Hf Hf Hf O Hf O Hf O O O O Hf O Hf O O O Hf O O Hf O O O O O O Hf Hf O O O O Hf Hf O O O O O O O O O O Hf O O O O O Hf Hf Hf Hf O Hf O Hf O O O O O Hf O O O O Sn O O O Sn O O O Sn O O Sn O Mo O O Sn O O Mo Sn O", "tags": "10010000100000111011110111110010001010000100001011110011000110000111010121122221211111121222112222112211111121212121211121222121221122221212122111111111111111111111111111", "positions_angstrom": [[1.093, 10.336, 13.076], [1.394, 6.51, 7.618], [8.62, 4.161, 5.36], [0.442, 6.789, 11.354], [8.257, 10.079, 8.9], [5.277, 7.773, 5.832], [3.845, 8.242, 6.4], [9.301, 0.424, 6.799], [5.052, 8.346, 10.334], [4.896, 7.31, 9.111], [1.675, 0.043, 8.986], [8.517, 4.153, 8.488], [9.757, 8.275, 7.532], [2.667, 0.768, 7.949], [8.121, 9.872, 10.487], [6.791, 2.591, 11.632], [5.312, 2.897, 12.236], [6.628, 7.547, 6.686], [4.235, 5.979, 9.775], [1.587, 0.93, 11.937], [4.004, 2.073, 10.041], [5.875, 6.521, 12.905], [4.367, 3.67, 6.403], [6.252, 8.759, 11.319], [7.743, 8.29, 10.789], [8.022, 3.636, 11.793], [8.329, 5.166, 11.35], [9.791, 5.703, 11.787], [2.022, 5.938, 6.235], [6.277, 7.185, 8.253], [5.951, 8.172, 12.801], [3.202, 4.806, 6.269], [3.911, 0.792, 6.938], [8.727, 9.536, 7.45], [6.482, 2.491, 9.967], [3.847, 7.892, 8.004], [1.028, 8.819, 13.745], [3.892, 2.138, 5.98], [4.679, 3.568, 7.992], [0.535, 7.675, 8.338], [0.061, 2.708, 6.529], [8.207, 10.232, 14.259], [7.195, 4.681, 6.031], [7.486, 8.92, 6.618], [1.434, 8.998, 8.582], [0.747, 5.16, 5.518], [9.279, 10.465, 11.38], [3.81, 9.864, 6.157], [0.051, 7.248, 9.84], [7.406, 1.633, 12.908], [6.067, 6.014, 14.403], [2.957, 1.667, 12.414], [7.202, 4.192, 7.568], [10.064, 4.243, 6.18], [7.064, 5.974, 11.955], [3.439, 5.654, 11.176], [5.148, 2.332, 8.921], [7.341, 6.294, 5.969], [0.371, 0.977, 8.785], [3.853, 2.674, 11.533], [1.973, 0.134, 10.572], [2.702, 7.331, 5.646], [9.688, 4.899, 7.631], [8.979, 2.593, 8.605], [5.714, 4.137, 5.553], [1.987, 6.324, 11.242], [3.133, 4.091, 11.354], [8.261, 5.09, 9.748], [9.943, 1.676, 7.653], [4.416, 6.105, 12.378], [5.21, 1.019, 7.934], [6.604, 10.346, 11.081], [9.993, 0.8, 24.64], [10.079, 1.786, 20.658], [5.364, 1.845, 17.909], [1.244, 3.193, 22.624], [2.996, 4.61, 23.105], [1.243, 1.948, 24.212], [8.249, 7.192, 24.215], [8.193, 8.172, 20.533], [6.495, 4.611, 23.104], [9.942, 5.589, 19.291], [4.846, 0.302, 14.487], [2.995, 5.682, 19.298], [9.94, 7.044, 20.783], [2.863, 0.134, 19.059], [6.297, 5.225, 17.176], [8.255, 8.442, 22.632], [4.804, 6.784, 19.013], [1.245, 5.721, 22.824], [9.996, 9.856, 23.118], [1.247, 8.442, 22.631], [1.265, 2.934, 20.411], [6.479, 7.032, 20.855], [9.999, 8.488, 24.594], [2.995, 8.49, 24.588], [8.245, 1.945, 24.21], [2.993, 3.243, 24.58], [6.674, 2.74, 15.73], [6.533, 5.608, 19.379], [9.994, 3.241, 24.585], [4.744, 0.472, 22.821], [8.222, 9.46, 18.953], [4.783, 8.124, 16.374], [6.453, 4.288, 20.99], [4.823, 4.155, 18.906], [4.814, 8.285, 20.493], [0.921, 1.216, 16.413], [4.746, 5.725, 22.817], [1.148, 1.455, 18.592], [6.492, 3.242, 24.576], [3.031, 4.313, 20.936], [2.993, 9.858, 23.114], [8.253, 2.856, 20.468], [3.0, 6.048, 24.633], [6.355, 1.747, 20.405], [8.247, 0.468, 22.825], [10.027, 4.295, 20.943], [10.245, 5.503, 17.186], [3.049, 7.114, 20.781], [2.994, 0.802, 24.636], [0.073, 8.917, 15.032], [1.242, 0.47, 22.827], [4.742, 3.198, 22.621], [6.494, 9.859, 23.113], [6.502, 9.554, 20.946], [6.496, 6.048, 24.632], [3.028, 9.635, 20.89], [8.25, 3.193, 22.623], [8.247, 5.721, 22.821], [9.948, 0.245, 19.28], [4.777, 2.952, 20.553], [4.743, 1.948, 24.206], [4.748, 7.194, 24.211], [9.995, 6.046, 24.637], [9.996, 4.608, 23.109], [8.185, 6.741, 18.996], [1.246, 7.193, 24.216], [8.203, 4.251, 19.082], [6.497, 8.49, 24.585], [2.663, 0.088, 16.719], [4.746, 8.447, 22.629], [6.492, 0.802, 24.634], [1.223, 8.114, 20.566], [0.362, 1.979, 12.004], [4.797, 9.83, 18.93], [2.769, 5.652, 17.21], [1.354, 3.134, 16.374], [3.762, 9.477, 15.436], [9.984, 0.013, 17.183], [10.246, 1.446, 14.858], [1.268, 4.251, 18.993], [8.846, 9.4, 15.999], [1.264, 5.516, 14.863], [9.957, 9.568, 20.972], [8.073, 7.622, 16.153], [6.66, 0.908, 14.835], [4.107, 3.523, 16.107], [0.462, 7.887, 12.549], [6.277, 6.918, 16.102], [3.114, 1.794, 20.214], [5.514, 3.403, 16.986], [1.233, 6.716, 19.112], [2.562, 8.525, 14.222], [9.463, 1.01, 13.078], [8.321, 1.495, 18.912], [7.08, 10.468, 16.647], [1.283, 4.957, 16.453], [6.643, 0.313, 18.802], [1.229, 9.469, 19.07]]}, "structure_after_r2SCAN": {"cell_angstrom": [10.5, 10.5, 30.0], "elements": "O O O Si O O Si O O Si Si Si O O Si Si O Si O Si O Si Si Si O O Si O Si O O O Si Si O O Si O O Si O O Si O O O O O O O O O O Si O Si Si O O Si O O O O O O O O Si O O O O O O O Hf Hf Hf Hf Hf Hf O Hf O Hf O O O O Hf O Hf O O O Hf O O Hf O O O O O O Hf Hf O O O O Hf Hf O O O O O O O O O O Hf O O O O O Hf Hf Hf Hf O Hf O Hf O O O O O Hf O O O O Sn O O O Sn O O O Sn O O Sn O Mo O O Sn O O Mo Sn O", "tags": "10010000100000111011110111110010001010000100001011110011000110000111010121122221211111121222112222112211111121212121211121222121221122221212122111111111111111111111111111", "positions_angstrom": [[1.096, 10.464, 13.113], [1.394, 6.51, 7.618], [8.62, 4.161, 5.36], [0.355, 6.79, 11.257], [8.257, 10.079, 8.9], [5.277, 7.773, 5.832], [3.845, 8.242, 6.4], [9.301, 0.424, 6.799], [5.063, 8.361, 10.31], [4.896, 7.31, 9.111], [1.675, 0.043, 8.986], [8.517, 4.153, 8.488], [9.757, 8.275, 7.532], [2.667, 0.768, 7.949], [8.156, 9.856, 10.477], [6.822, 2.667, 11.56], [5.371, 2.913, 12.233], [6.628, 7.547, 6.686], [4.195, 5.983, 9.747], [1.677, 0.948, 11.856], [4.033, 2.062, 10.066], [5.701, 6.591, 12.841], [4.367, 3.67, 6.403], [6.257, 8.784, 11.293], [7.761, 8.286, 10.821], [7.968, 3.774, 11.819], [8.203, 5.295, 11.323], [9.634, 5.862, 11.822], [2.022, 5.938, 6.235], [6.277, 7.185, 8.253], [5.868, 8.248, 12.779], [3.202, 4.806, 6.269], [3.911, 0.792, 6.938], [8.727, 9.536, 7.45], [6.501, 2.541, 9.923], [3.847, 7.892, 8.004], [1.068, 8.811, 13.527], [3.892, 2.138, 5.98], [4.679, 3.568, 7.992], [0.535, 7.675, 8.338], [0.061, 2.708, 6.529], [8.58, 10.255, 14.062], [7.195, 4.681, 6.031], [7.486, 8.92, 6.618], [1.434, 8.998, 8.582], [0.747, 5.16, 5.518], [9.375, 10.456, 11.272], [3.81, 9.864, 6.157], [-0.06, 7.203, 9.756], [7.541, 1.621, 12.652], [5.833, 6.074, 14.328], [3.031, 1.64, 12.437], [7.202, 4.192, 7.568], [10.064, 4.243, 6.18], [6.85, 6.034, 11.835], [3.345, 5.653, 11.117], [5.148, 2.332, 8.921], [7.341, 6.294, 5.969], [0.371, 0.977, 8.785], [3.913, 2.679, 11.554], [2.066, 0.074, 10.558], [2.702, 7.331, 5.646], [9.688, 4.899, 7.631], [8.979, 2.593, 8.605], [5.714, 4.137, 5.553], [1.835, 6.175, 11.091], [3.18, 4.083, 11.385], [8.238, 5.112, 9.731], [9.943, 1.676, 7.653], [4.225, 6.271, 12.309], [5.21, 1.019, 7.934], [6.638, 10.351, 11.038], [10.546, 0.792, 23.882], [10.612, 1.809, 19.98], [5.696, 2.0, 17.646], [1.797, 3.186, 21.866], [3.55, 4.603, 22.348], [1.797, 1.94, 23.454], [8.803, 7.185, 23.457], [8.814, 8.151, 19.77], [7.049, 4.604, 22.347], [10.54, 5.615, 18.554], [5.142, 0.393, 13.909], [3.493, 5.646, 18.504], [10.544, 7.051, 20.062], [3.362, 0.234, 18.262], [6.814, 5.128, 16.568], [8.808, 8.434, 21.875], [5.538, 6.93, 18.016], [1.799, 5.713, 22.067], [10.55, 9.849, 22.36], [1.8, 8.435, 21.874], [1.789, 2.968, 19.689], [7.008, 7.072, 20.073], [10.553, 8.481, 23.837], [3.548, 8.483, 23.83], [8.798, 1.938, 23.452], [3.547, 3.235, 23.822], [7.125, 2.582, 15.368], [7.17, 5.585, 18.668], [10.548, 3.234, 23.828], [5.298, 0.465, 22.063], [8.904, 9.362, 18.098], [4.759, 8.438, 15.952], [7.009, 4.291, 20.236], [5.246, 4.338, 18.273], [5.345, 8.316, 19.716], [1.224, 1.464, 15.729], [5.3, 5.717, 22.059], [1.593, 1.607, 17.888], [7.046, 3.234, 23.818], [3.541, 4.312, 20.207], [3.546, 9.851, 22.356], [8.793, 2.863, 19.781], [3.553, 6.04, 23.876], [6.911, 1.768, 19.913], [8.8, 0.461, 22.068], [10.604, 4.317, 20.196], [10.795, 5.599, 16.448], [3.698, 7.099, 19.907], [3.548, 0.795, 23.878], [0.203, 8.595, 14.843], [1.796, 0.463, 22.069], [5.296, 3.191, 21.864], [7.048, 9.852, 22.356], [7.124, 9.595, 20.087], [7.05, 6.041, 23.875], [3.527, 9.608, 20.152], [8.804, 3.185, 21.866], [8.801, 5.714, 22.064], [10.501, 0.304, 18.567], [5.284, 2.94, 19.764], [5.297, 1.94, 23.448], [5.301, 7.187, 23.454], [10.549, 6.039, 23.88], [10.55, 4.6, 22.352], [8.801, 6.722, 18.296], [1.8, 7.186, 23.458], [8.789, 4.233, 18.358], [7.051, 8.483, 23.828], [2.982, 0.328, 16.022], [5.299, 8.439, 21.872], [7.046, 0.794, 23.876], [1.815, 8.174, 19.798], [0.501, 2.019, 11.717], [5.247, 9.884, 18.304], [3.347, 5.758, 16.43], [1.911, 3.328, 15.567], [3.928, 9.619, 14.722], [10.404, 0.159, 16.501], [10.31, 1.959, 14.481], [1.856, 4.32, 18.25], [9.063, 9.28, 15.846], [1.748, 5.715, 14.07], [10.496, 9.565, 20.22], [7.94, 7.691, 15.692], [6.933, 0.782, 14.501], [4.588, 3.514, 15.513], [0.494, 8.059, 12.237], [6.124, 7.062, 15.991], [3.583, 1.794, 19.543], [5.967, 3.45, 16.441], [1.784, 6.794, 18.349], [2.664, 8.566, 13.71], [9.578, 1.159, 12.841], [8.781, 1.436, 18.32], [7.286, 10.435, 16.317], [1.817, 5.128, 15.646], [7.082, 0.35, 18.332], [1.761, 9.556, 18.32]]}, "run_times": ["melt and quench of 2 cells with the learned potential PET-MAD, 64 runs (170 atoms): 3,435 to 5,877 s each on 4 vCPUs (AMD EPYC, Intel Xeon).", "r²SCAN relaxation, 128 runs (170 atoms): 149 to 1,060 s each on 16 vCPUs (AMD EPYC, Intel Xeon).", "HSE06 single point, 3 runs (170 atoms): 478 to 799 s each on 16 vCPUs (AMD EPYC, Intel Xeon)."]}